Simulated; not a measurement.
{"formula": "MnSb4SeS6", "space_group": "C2/m", "property": "magnetic ordering temperature, exchange couplings and magnons", "method": {"name": "r²SCAN+rVV10 fit to collinear orders' energies, with a classical Monte Carlo", "program": "The DFT code and UppASD 6.0.2", "known_error": "On insulators in our tests, it came within a quarter of the measured ordering temperature for 8 of 17, and was mostly too high."}, "notes": ["These values belong to the calculated collinear order, which may well not be the real one, and another order would have others.", "The couplings are from the energies of collinear orders, with the relaxed crystal held. 10 runs were made, in cells of up to 24 atoms. The k-meshes have 32 to 40 points.", "The model leaves out anisotropy, which can hold a collinear order against a small gain.", "The Curie–Weiss temperature is much rougher than an ordering temperature, and can have the wrong sign where couplings compete.", "A coupling's neighbours are the number of such pairs that an atom of its first site has, on average.", "With the same couplings, quantum spins S would have mean-field and Curie–Weiss temperatures (S + 1)/S times as large as these classical ones.", "For Cr, Mn, Fe and Ni, r²SCAN's couplings are about 1.2 to 2.2 times too strong (judging by Alaei et al., arXiv:2504.15764). Classical spins order too low, which partly hides that in the temperature.", "The values leave out spin–orbit coupling.", "The remaining notes are on the crystal's structure and ground state.", "A non-collinear magnetic order, of which none was calculated, may be lower.", "Without a U, the gap in r²SCAN+rVV10 of a compound with moments on an open d shell can be several times too narrow.", "With spin–orbit coupling a gap in r²SCAN+rVV10 is usually too narrow, so it needn't be nearer the real one than the gap without.", "r²SCAN+rVV10 can choose the wrong magnetic order, or give one to a crystal that really has none."], "caution": "Some of these results are doubtful; see the notes after them.", "values": {"neel_temperature_K": null, "mean_field_temperature_K": null, "curie_weiss_temperature_K": -89, "model_keeps_the_order": false, "magnon_bandwidth_meV": null, "mean_spins_with_what_they_induce_μB": {"Mn": 5.0}, "chief_couplings": [{"pair": "Mn–Mn", "distance_Å": 3.91, "neighbours": 2, "spins": "parallel", "J_meV": -3.32}, {"pair": "Mn–Mn", "distance_Å": 6.73, "neighbours": 4, "spins": "opposed", "J_meV": -4.07}]}, "structure": {"cell": {"a": 12.874, "b": 3.909, "c": 11.935, "beta": 105.19}, "sites": [["Mn", "2a", 0, 0, 0], ["Sb", "4i", 0.1269, 0, 0.4301], ["Sb", "4i", 0.3271, 0, 0.1532], ["Se", "2d", 0, 0.5, 0.5], ["S", "4i", 0.0327, 0, 0.8068], ["S", "4i", 0.2529, 0, 0.6331], ["S", "4i", 0.3502, 0, 0.9528]], "relaxed_in": "r²SCAN+rVV10", "starting_structure": "a calculated one, made by putting other elements into a structure from the Materials Project or the Crystallography Open Database and relaxing it with the learned potential PET-OMat"}, "ground_state": {"method": "r²SCAN+rVV10", "program": "dft", "energy_above_hull_meV_per_atom": 27, "magnetic_order": "antiferromagnetic"}, "notes_on_the_results": {"notes": ["They are fitted to E = −Σ J e·e over pairs of unit vectors, so a positive J favours parallel spins. There are 3 couplings, out to 11.9 Å, which take in those of longer bonds. Of the couplings, 1 is too small to tell from none, and taken as none. The fit has no separate term for one bond within that reach. The fit misses the energies by 0.24 meV per spin, where those energies span 17 meV per spin. So large a misfit could hide weak couplings that matter, so the results are rough.", "All of one atom's couplings add up to: Mn +9.63 meV. In such a sum each counts as positive where it favours this order. In the model, parallel spins lie 16 meV per spin above this order, with the structure held.", "Cooled in UppASD, the model ends in a spiral or canted state, 1.00 meV per spin below this order. That gain is 17.2% of the cooled state's energy. In that state the Mn–Mn pairs at 3.91 Å that are parallel in this order have a mean cosine of −0.26, and the Mn–Mn pairs at 6.73 Å that are opposed in this order have a mean cosine of −0.61.", "In a classical Monte Carlo (UppASD) the cooled state orders at 14 K, against 45 K in mean field. Since that state isn't the collinear order that was calculated, neither of its temperatures is given as a value. In one direction its order has next to no stiffness, since its layers or chains are hardly coupled or since couplings cancel, and a lone layer or chain of such spins never quite orders. So the Monte Carlo's figure is only an estimate: the temperature at which the order spreads across the finite sample that was simulated, or across one of its layers. Whether and where the real crystal orders would depend on its anisotropy and on quantum fluctuations, which are left out."]}, "run_times": {"this_property": ["r²SCAN+rVV10 single point, 10 runs (24 atoms, spin-polarised): from 10 s to 28 s (both of those: 40 k-points) on 16 vCPUs (AMD EPYC), summing to 2.9 min.", "UppASD, classical Heisenberg Monte Carlo temperature scan with the model's ground state (2 spins and 6 couplings per cell, supercells of some thousands of spins): 86 s on 16 vCPUs (AMD EPYC).", "Together these used 69 vCPU-minutes."]}}